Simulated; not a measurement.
{"formula": "Rb2SnO2S", "space_group": "Cmcm", "property": "refractive index and optical absorption", "method": {"name": "r²SCAN by independent particles, moved to HSE06's gap, without excitons, local fields, phonons or spin–orbit coupling", "program": "dft", "known_error": "In our tests on 54 crystals with direct gaps over 1.2 eV, it missed the refractive index measured below the gap by 3% on average, while Abbe numbers were about a quarter too high, and absorption near the edge was often only half the measured."}, "notes": ["The onsets share the error of HSE06's gap. In our tests on 150 semiconductors to which it gave 1 to 4 eV, HSE06 missed the measured gap by 0.3 eV on average, and was up to about 1 eV too narrow in ionic ones.", "The remaining notes are on the crystal's structure and ground state.", "The gap in r²SCAN is typically 20 to 30% too narrow, by our tests."], "structure": {"cell": {"a": 10.778, "b": 8.591, "c": 5.841}, "sites": [["Rb", "8g", 0.1762, 0.1664, 0.25], ["Sn", "4c", 0, 0.5665, 0.25], ["O", "8e", 0.3756, 0, 0], ["S", "4c", 0, 0.8427, 0.25]], "relaxed_in": "r²SCAN", "starting_structure": "a calculated one, made by putting other elements into a structure from the Materials Project or the Crystallography Open Database and relaxing it with the learned potential PET-OMat"}, "values": {"refractive_index_at_long_wavelengths": 1.85, "electronic_permittivity": 3.41, "refractive_index_at_589_nm": 1.89, "refractive_index_at_589_nm_by_polarisation": {"along a": 1.85, "along b": 1.94, "along c": 1.89}, "birefringence_at_long_wavelengths": 0.075, "birefringence_at_589_nm": 0.09, "abbe_number": 25, "onset_of_direct_absorption_at_1_per_μm_eV": 3.73, "onset_above_band_gap_eV": 0.29, "onset_of_direct_absorption_at_10_per_μm_eV": 4.67, "direct_absorption_at_589_nm_per_μm": 0, "efficiency_of_an_ideal_solar_cell_0.5_μm_thick_by_direct_absorption_percent": 0.8}, "ground_state": {"method": "r²SCAN", "program": "dft", "energy_above_hull_meV_per_atom": 0, "magnetic_order": "none"}, "notes_on_the_results": {"notes": ["Every transition is moved up by 0.67 eV, which makes the least direct gap 3.44 eV, as in HSE06. That is also its band gap.", "The transition across r²SCAN's least direct gap, at Γ, is weak: its Kane energy 2|p|²/m is 0.72 eV, as a mean over polarisations (0.00 along a, 0.00 along b and 2.2 along c). The first transition at that point whose mean Kane energy is 1 eV or more lies 0.63 eV higher.", "Some polarisation reaches 1 per μm at 3.47 eV, and at 4.07 eV all of them do, a spread of 0.59 eV. By axis, it is first reached at 4.05 eV along a, 4.07 eV along b and 3.47 eV along c.", "Up to 10 eV, the mean ε₂, smoothed by 0.1 eV, has peaks of 2.0 at 5.4 eV, 4.9 at 7.4 eV and 4.1 at 9.2 eV."]}, "run_times": {"this_property": ["HSE06 single point with band energies (12 atoms, 36 k-points, bands at 5 k-points): 16 s on 16 vCPUs (AMD EPYC).", "r²SCAN single point with independent-particle optics (12 atoms, 72 k-points, 36-point k-mesh for the optics, 101 bands, k·p interpolation between the k-points): 36 s on 4 vCPUs (AMD EPYC).", "r²SCAN single point with independent-particle optics (12 atoms, 72 k-points, 1 k-point for the optics, 24 empty bands): 12 s on 4 vCPUs (AMD EPYC).", "Together these used 7.5 vCPU-minutes."]}}